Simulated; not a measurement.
{"series": "direct exchange between the top two layers, as the dopant changes (crystal: Si; face: (001)-2×1; cover: none)", "what_changes": "the dopant", "about": "These values are gathered from the members' own records, and the series may have further members that aren't given here. A pair of members is compared in the methods that have both. The methods disagree on it if two put it in opposite orders, each by more than any stated margin, and it's otherwise too close to tell if one is within that margin. Signs are counted likewise. A percentage is null where the mean size is within the margin. Agreement between methods doesn't show that they're right.", "quantities": [{"quantity": "the barrier from the lowest earlier minimum on the surface to the saddle, in eV", "methods_and_checks": ["Plane-wave PAW DFT on slabs in the DFT code, with no zero-point terms. A learned potential proposed the structures, r²SCAN+rVV10 converged them, and any other method is a single point on those. This sort of step hasn't been checked against measurements. Where 17 of our saddles' energies from the gas were set against experiments, mostly for small molecules on silicon and metals, r²SCAN+rVV10 was off by 0.38 eV on average (70% of their mean size), and too low in 16. On the same structures the error was 0.30 eV (55%) in rev-vdW-DF2, 0.28 eV (51%) in RPBE. RPBE has no dispersion term, so can put a state that dispersion binds, as it does a large adsorbed molecule, far too high. The methods' agreement is therefore also counted without it."], "members": [{"member": "Al", "note": "Its own record lists a doubt.", "r²SCAN+rVV10": 1.52, "HSE06-D3(BJ)": 1.65, "rev-vdW-DF2": 1.27, "RPBE": 1.24}, {"member": "As", "note": "Its own record lists a doubt. In one of its states a bare dimer is flat, and the methods disagree on what that costs. The program warned of one of its states in HSE06-D3(BJ).", "r²SCAN+rVV10": 1.07, "HSE06-D3(BJ)": 1.3, "rev-vdW-DF2": 1.07, "RPBE": 1.02}, {"member": "Bi", "r²SCAN+rVV10": 0.71, "HSE06-D3(BJ)": 0.84, "rev-vdW-DF2": 0.57, "RPBE": 0.52}, {"member": "C", "note": "Its own record lists a doubt. In one of its states a bare dimer is flat, and the methods disagree on what that costs.", "r²SCAN+rVV10": 1.84, "HSE06-D3(BJ)": 2.01, "rev-vdW-DF2": 1.79, "RPBE": 1.89}, {"member": "Ga", "note": "Its own record lists a doubt. In one of its states a bare dimer is flat, and the methods disagree on what that costs.", "r²SCAN+rVV10": 1.3, "HSE06-D3(BJ)": 1.46, "rev-vdW-DF2": 1.03, "RPBE": 0.93}, {"member": "Ge", "note": "Its own record lists a doubt. In one of its states a bare dimer is flat, and the methods disagree on what that costs.", "r²SCAN+rVV10": 1.66, "HSE06-D3(BJ)": 1.71, "rev-vdW-DF2": 1.34, "RPBE": 1.39}, {"member": "In", "note": "Its own record lists a doubt.", "r²SCAN+rVV10": 1.06, "HSE06-D3(BJ)": 1.15, "rev-vdW-DF2": 0.79, "RPBE": 0.71}, {"member": "P", "note": "Its own record lists a doubt. In one of its states a bare dimer is flat, and the methods disagree on what that costs. The program warned of one of its states in HSE06-D3(BJ).", "r²SCAN+rVV10": 1.43, "HSE06-D3(BJ)": 1.57, "rev-vdW-DF2": 1.32, "RPBE": 1.29}, {"member": "Sb", "note": "Its own record lists a doubt. In one of its states a bare dimer is flat, and the methods disagree on what that costs. The program warned of one of its states in HSE06-D3(BJ).", "r²SCAN+rVV10": 0.83, "HSE06-D3(BJ)": 1.02, "rev-vdW-DF2": 0.71, "RPBE": 0.72}, {"member": "Sn", "note": "Its own record lists a doubt. In one of its states a bare dimer is flat, and the methods disagree on what that costs.", "r²SCAN+rVV10": 1.12, "HSE06-D3(BJ)": 1.17, "rev-vdW-DF2": 0.85, "RPBE": 0.88}], "agreement": {"margin": 0.03, "all methods but RPBE": {"on_each_member's_sign": {"agree": 10, "disagree": 0}, "on_each_pair's_order": {"agree": 39, "disagree": 3, "too_close_to_tell": 3}}, "all methods": {"on_each_member's_sign": {"agree": 10, "disagree": 0}, "on_each_pair's_order": {"agree": 38, "disagree": 3, "too_close_to_tell": 4}}, "HSE06-D3(BJ) against r²SCAN+rVV10": {"on_each_member's_sign": {"agree": 10, "disagree": 0}, "on_each_pair's_order": {"agree": 42, "disagree": 1, "too_close_to_tell": 2}, "mean_difference": 0.134, "mean_absolute_difference_as_percent_of_the_mean_size": 10.7, "mean_absolute_difference_in_changes_between_members_as_percent_of_their_mean_size": 15.9}, "rev-vdW-DF2 against r²SCAN+rVV10": {"on_each_member's_sign": {"agree": 10, "disagree": 0}, "on_each_pair's_order": {"agree": 40, "disagree": 3, "too_close_to_tell": 2}, "mean_difference": -0.18, "mean_absolute_difference_as_percent_of_the_mean_size": 14.4, "mean_absolute_difference_in_changes_between_members_as_percent_of_their_mean_size": 29.6}, "RPBE against r²SCAN+rVV10": {"on_each_member's_sign": {"agree": 10, "disagree": 0}, "on_each_pair's_order": {"agree": 40, "disagree": 3, "too_close_to_tell": 2}, "mean_difference": -0.195, "mean_absolute_difference_as_percent_of_the_mean_size": 16.3, "mean_absolute_difference_in_changes_between_members_as_percent_of_their_mean_size": 36.7}}}, {"quantity": "the largest rise on the whole way from the reactants to the products, any desorption included, in eV", "methods_and_checks": ["Plane-wave PAW DFT on slabs in the DFT code, with no zero-point terms. A learned potential proposed the structures, r²SCAN+rVV10 converged them, and any other method is a single point on those. This sort of step hasn't been checked against measurements. Where 17 of our saddles' energies from the gas were set against experiments, mostly for small molecules on silicon and metals, r²SCAN+rVV10 was off by 0.38 eV on average (70% of their mean size), and too low in 16. On the same structures the error was 0.30 eV (55%) in rev-vdW-DF2, 0.28 eV (51%) in RPBE. RPBE has no dispersion term, so can put a state that dispersion binds, as it does a large adsorbed molecule, far too high. The methods' agreement is therefore also counted without it."], "members": [{"member": "Al", "note": "Its own record lists a doubt.", "r²SCAN+rVV10": 1.52, "HSE06-D3(BJ)": 1.65, "rev-vdW-DF2": 1.27, "RPBE": 1.24}, {"member": "As", "note": "Its own record lists a doubt. In one of its states a bare dimer is flat, and the methods disagree on what that costs. The program warned of one of its states in HSE06-D3(BJ).", "r²SCAN+rVV10": 1.07, "HSE06-D3(BJ)": 1.3, "rev-vdW-DF2": 1.07, "RPBE": 1.02}, {"member": "Bi", "r²SCAN+rVV10": 0.71, "HSE06-D3(BJ)": 0.84, "rev-vdW-DF2": 0.57, "RPBE": 0.52}, {"member": "C", "note": "Its own record lists a doubt. In one of its states a bare dimer is flat, and the methods disagree on what that costs.", "r²SCAN+rVV10": 1.84, "HSE06-D3(BJ)": 2.01, "rev-vdW-DF2": 1.79, "RPBE": 1.89}, {"member": "Ga", "note": "Its own record lists a doubt. In one of its states a bare dimer is flat, and the methods disagree on what that costs.", "r²SCAN+rVV10": 1.3, "HSE06-D3(BJ)": 1.46, "rev-vdW-DF2": 1.03, "RPBE": 0.93}, {"member": "Ge", "note": "Its own record lists a doubt. In one of its states a bare dimer is flat, and the methods disagree on what that costs.", "r²SCAN+rVV10": 1.66, "HSE06-D3(BJ)": 1.71, "rev-vdW-DF2": 1.34, "RPBE": 1.39}, {"member": "In", "note": "Its own record lists a doubt.", "r²SCAN+rVV10": 1.06, "HSE06-D3(BJ)": 1.15, "rev-vdW-DF2": 0.79, "RPBE": 0.71}, {"member": "P", "note": "Its own record lists a doubt. In one of its states a bare dimer is flat, and the methods disagree on what that costs. The program warned of one of its states in HSE06-D3(BJ).", "r²SCAN+rVV10": 1.43, "HSE06-D3(BJ)": 1.57, "rev-vdW-DF2": 1.32, "RPBE": 1.29}, {"member": "Sb", "note": "Its own record lists a doubt. In one of its states a bare dimer is flat, and the methods disagree on what that costs. The program warned of one of its states in HSE06-D3(BJ).", "r²SCAN+rVV10": 0.83, "HSE06-D3(BJ)": 1.02, "rev-vdW-DF2": 0.71, "RPBE": 0.72}, {"member": "Sn", "note": "Its own record lists a doubt. In one of its states a bare dimer is flat, and the methods disagree on what that costs.", "r²SCAN+rVV10": 1.12, "HSE06-D3(BJ)": 1.17, "rev-vdW-DF2": 0.85, "RPBE": 0.88}], "agreement": {"margin": 0.03, "all methods but RPBE": {"on_each_member's_sign": {"agree": 10, "disagree": 0}, "on_each_pair's_order": {"agree": 39, "disagree": 3, "too_close_to_tell": 3}}, "all methods": {"on_each_member's_sign": {"agree": 10, "disagree": 0}, "on_each_pair's_order": {"agree": 38, "disagree": 3, "too_close_to_tell": 4}}, "HSE06-D3(BJ) against r²SCAN+rVV10": {"on_each_member's_sign": {"agree": 10, "disagree": 0}, "on_each_pair's_order": {"agree": 42, "disagree": 1, "too_close_to_tell": 2}, "mean_difference": 0.134, "mean_absolute_difference_as_percent_of_the_mean_size": 10.7, "mean_absolute_difference_in_changes_between_members_as_percent_of_their_mean_size": 15.9}, "rev-vdW-DF2 against r²SCAN+rVV10": {"on_each_member's_sign": {"agree": 10, "disagree": 0}, "on_each_pair's_order": {"agree": 40, "disagree": 3, "too_close_to_tell": 2}, "mean_difference": -0.18, "mean_absolute_difference_as_percent_of_the_mean_size": 14.4, "mean_absolute_difference_in_changes_between_members_as_percent_of_their_mean_size": 29.6}, "RPBE against r²SCAN+rVV10": {"on_each_member's_sign": {"agree": 10, "disagree": 0}, "on_each_pair's_order": {"agree": 40, "disagree": 3, "too_close_to_tell": 2}, "mean_difference": -0.195, "mean_absolute_difference_as_percent_of_the_mean_size": 16.3, "mean_absolute_difference_in_changes_between_members_as_percent_of_their_mean_size": 36.7}}}, {"quantity": "the reaction energy, in eV", "methods_and_checks": ["Plane-wave PAW DFT on slabs in the DFT code, with no zero-point terms. A learned potential proposed the structures, r²SCAN+rVV10 converged them, and any other method is a single point on those. This sort of step hasn't been checked against measurements. Where 17 of our saddles' energies from the gas were set against experiments, mostly for small molecules on silicon and metals, r²SCAN+rVV10 was off by 0.38 eV on average (70% of their mean size), and too low in 16. On the same structures the error was 0.30 eV (55%) in rev-vdW-DF2, 0.28 eV (51%) in RPBE. RPBE has no dispersion term, so can put a state that dispersion binds, as it does a large adsorbed molecule, far too high. The methods' agreement is therefore also counted without it."], "members": [{"member": "Al", "note": "Its own record lists a doubt.", "r²SCAN+rVV10": -0.58, "HSE06-D3(BJ)": -0.59, "rev-vdW-DF2": -0.51, "RPBE": -0.5}, {"member": "As", "note": "Its own record lists a doubt. In one of its states a bare dimer is flat, and the methods disagree on what that costs. The program warned of one of its states in HSE06-D3(BJ).", "r²SCAN+rVV10": -1.0, "HSE06-D3(BJ)": -0.95, "rev-vdW-DF2": -0.83, "RPBE": -0.87}, {"member": "Bi", "note": "The program warned of one of its states in HSE06-D3(BJ).", "r²SCAN+rVV10": -1.61, "HSE06-D3(BJ)": -1.55, "rev-vdW-DF2": -1.43, "RPBE": -1.49}, {"member": "C", "note": "Its own record lists a doubt. In one of its states a bare dimer is flat, and the methods disagree on what that costs.", "r²SCAN+rVV10": -0.55, "HSE06-D3(BJ)": -0.59, "rev-vdW-DF2": -0.44, "RPBE": -0.47}, {"member": "Ga", "note": "Its own record lists a doubt. In one of its states a bare dimer is flat, and the methods disagree on what that costs.", "r²SCAN+rVV10": -0.66, "HSE06-D3(BJ)": -0.65, "rev-vdW-DF2": -0.6, "RPBE": -0.64}, {"member": "Ge", "note": "Its own record lists a doubt. In one of its states a bare dimer is flat, and the methods disagree on what that costs.", "r²SCAN+rVV10": -0.33, "HSE06-D3(BJ)": -0.31, "rev-vdW-DF2": -0.38, "RPBE": -0.41}, {"member": "In", "note": "Its own record lists a doubt.", "HSE06-D3(BJ)": -0.69, "rev-vdW-DF2": -0.65, "RPBE": -0.66}, {"member": "P", "note": "Its own record lists a doubt. In one of its states a bare dimer is flat, and the methods disagree on what that costs. The program warned of one of its states in HSE06-D3(BJ).", "r²SCAN+rVV10": -0.77, "HSE06-D3(BJ)": -0.73, "rev-vdW-DF2": -0.59, "RPBE": -0.64}, {"member": "Sb", "note": "Its own record lists a doubt. In one of its states a bare dimer is flat, and the methods disagree on what that costs. The program warned of one of its states in HSE06-D3(BJ).", "r²SCAN+rVV10": -1.24, "HSE06-D3(BJ)": -1.15, "rev-vdW-DF2": -1.08, "RPBE": -1.13}, {"member": "Sn", "note": "Its own record lists a doubt. In one of its states a bare dimer is flat, and the methods disagree on what that costs.", "r²SCAN+rVV10": -0.7, "rev-vdW-DF2": -0.75, "RPBE": -0.78}]}]}